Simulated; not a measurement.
{"material": "amorphous W₅₁Y₂₀Zr₁₇Al₁₂", "nominal_atomic_percent": {"Al": 12.0, "W": 51.0, "Y": 20.0, "Zr": 17.0}, "how_its_cells_were_made": "The learned potential PET-MAD-S 1.6 cooled 6 melts of about 100 atoms (starting temperature 3000 to 3300 K) at 33 to 36 K/ps, with its pressure corrected to DFT's, to 45% of their starting temperature, and then to 300 K in a few ps. VASP, in r²SCAN at one k-point, without spin, then relaxed each glass's atoms and volume at 0 K. So fast a quench leaves more disorder than a real glass has, and the composition may really crystallise or unmix.", "cell": "Number 4 of 6. One cell's values scatter about the glass's.", "atoms_in_the_cell": {"Al": 12, "W": 51, "Y": 20, "Zr": 17}, "structure": {"method": "A learned potential's quench, relaxed in r²SCAN by VASP.", "cubic_cell_side_angstrom": 12.691, "positions_angstrom": {"Al": [[5.9, 12.34, 10.06], [0.91, 4.31, 5.71], [2.35, 8.48, 1.5], [1.0, 10.83, 8.43], [11.54, 0.9, 3.68], [8.64, 10.28, 6.38], [10.65, 7.73, 5.02], [8.93, 2.57, 6.4], [9.59, 2.98, 9.05], [12.65, 7.77, 0.16], [3.33, 6.76, 9.54], [0.24, 5.2, 8.04]], "W": [[3.0, 4.02, 0.99], [4.72, 3.05, 5.36], [2.77, 11.54, 6.51], [4.11, 11.63, 11.97], [4.62, 9.19, 0.53], [4.84, 2.13, 0.66], [2.51, 7.35, 4.0], [2.39, 1.82, 5.58], [5.27, 3.93, 2.78], [7.48, 8.64, 2.26], [4.45, 8.79, 5.82], [9.34, 9.66, 3.86], [6.54, 7.41, 0.02], [12.38, 10.49, 0.54], [5.13, 8.48, 3.28], [6.84, 6.1, 2.68], [0.84, 3.1, 0.04], [3.44, 11.5, 9.39], [3.13, 10.02, 3.73], [10.91, 11.26, 2.58], [5.77, 5.85, 10.22], [3.35, 9.11, 8.09], [1.65, 9.27, 6.02], [9.45, 6.52, 3.06], [4.2, 6.37, 2.07], [3.94, 4.31, 11.14], [4.41, 1.07, 7.69], [9.42, 0.76, 1.65], [2.82, 4.6, 3.99], [6.58, 9.07, 7.53], [8.09, 11.28, 2.13], [2.21, 11.11, 0.99], [10.01, 11.72, 12.6], [5.18, 6.69, 7.59], [8.2, 7.56, 10.72], [6.44, 1.28, 6.02], [5.26, 11.31, 7.46], [5.75, 4.9, 0.21], [3.48, 1.95, 3.05], [3.8, 6.83, 12.23], [8.08, 4.92, 10.94], [1.46, 6.02, 1.87], [2.71, 6.59, 6.73], [4.86, 5.98, 4.91], [4.34, 0.11, 4.92], [1.76, 0.75, 8.07], [8.74, 5.92, 0.61], [2.36, 1.09, 0.73], [12.23, 5.7, 3.74], [7.61, 6.87, 8.35], [0.38, 7.01, 5.77]], "Y": [[6.66, 3.85, 7.96], [10.17, 8.2, 7.8], [12.59, 8.79, 3.1], [2.14, 9.25, 11.17], [1.39, 12.3, 3.65], [10.01, 3.41, 3.36], [11.13, 12.52, 8.98], [3.15, 3.89, 8.03], [10.77, 5.94, 10.38], [7.94, 0.29, 7.95], [0.16, 2.66, 9.75], [10.38, 2.9, 12.14], [8.36, 10.36, 9.52], [10.23, 5.2, 6.53], [11.73, 10.82, 5.83], [11.95, 2.05, 6.46], [1.17, 5.51, 11.28], [9.08, 0.07, 4.75], [0.61, 7.95, 8.65], [11.19, 9.52, 10.8]], "Zr": [[0.7, 3.03, 2.91], [6.86, 0.28, 0.15], [6.26, 2.66, 10.85], [11.48, 5.31, 1.13], [7.31, 10.16, 12.32], [6.42, 10.82, 4.63], [7.28, 4.24, 4.79], [5.3, 9.02, 10.22], [8.68, 0.74, 10.77], [7.71, 3.27, 1.11], [6.52, 1.3, 3.22], [9.83, 8.73, 0.95], [12.29, 0.69, 0.97], [3.34, 1.53, 10.61], [7.48, 7.6, 5.3], [4.72, 11.81, 2.07], [1.06, 12.28, 11.11]]}}, "density": {"method": "The volume that VASP's r²SCAN gave after the learned potential's quench.", "known_error": "Against 31 measured amorphous metals it was 3% high on average, and its root-mean-square error in a change was 9%.", "g_per_cm3": 10.6}, "resistivity": {"method": "Calculated by the Kubo–Greenwood formula, in r²SCAN without spin, by our plane-wave PAW DFT code, at 500 eV on a shifted 3×3×3 mesh. The formula's delta function is broadened to a half-width of 0.1 eV at 1/e of its height. The conductivity is averaged over the axes. The structure is VASP's relaxed one, with no thermal motion, so the temperature enters only by the Fermi function. Spin–orbit coupling, localisation beyond the cell, and a real sample's impurities, voids and surfaces are left out.", "known_error": "It narrowly missed our bar on 93 measured amorphous metals with under 40% of Mn, Fe and Co. It was about 10% low on average, and the root-mean-square error of the logarithm was 26% (32% among films), against 53% for one constant. By a split made afterwards, the 71 that are based on transition metals give 21% against 28%, with 83% of clearly different pairs in the right order, where our bar is 85%. All ten that measure over 300 µΩ cm came out at 0.4 to 0.7 of that. Only one of the 93 held nitrogen, and none was a boride or phosphide of an early transition metal.", "cautions": ["Some of these results are doubtful; see the notes after them."], "at_300_k_microohm_cm": 196.0, "at_other_broadenings_microohm_cm": {"0.05 eV": 209.0, "0.2 eV": 185.0, "0.4 eV": 174.0}, "notes_on_the_results": {"cautions": ["In this cell, the program found no broadening at which the conductivity is level at 300 K.", "Among the checked alloys that were calculated at 100 to 200 µΩ cm, one constant did as well as this method (22%), so a small difference from another such alloy may not be real."]}}, "density_of_states": {"method": "Our sums over the same levels, in r²SCAN without spin, by our plane-wave PAW DFT code, each broadened by exp(−x²/s²) with s = 0.15 eV, and counting both spins.", "known_error": "It wasn't checked against measurements. A measured Sommerfeld coefficient is larger than the bare one, by the electrons' coupling to vibrations and spins.", "at_the_fermi_level_per_ev_and_atom": 0.77}, "run_times": ["r²SCAN ground state and Kubo–Greenwood sums in our DFT code (100 atoms): 343 s on 16 vCPUs (AMD EPYC)."]}